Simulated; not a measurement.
{"formula": "La3Ga2Al", "space_group": "P4/mmm", "property": "plasma frequency and Fermi velocity", "method": {"name": "r²SCAN", "program": "The DFT code and BoltzTraP2 26.3.1", "known_error": "In our tests on 28 metals, its plasma frequencies missed the measured ones by 13% in the median and were mostly too high, most of all in the magnets Fe and FeSn, at 1.7 and 2.6 times the measured."}, "notes": ["BoltzTraP2 interpolated the bands from 126 irreducible k-points. The sums over the Fermi surface are at 300 K, without spin–orbit coupling. The plasma frequency is Drude's, unscreened. All electrons are taken to have one mean free path λ, which isn't calculated. Correlations that make electrons heavier are left out."], "structure": {"cell": {"a": 3.787, "c": 11.352}, "sites": [["La", "1a", 0, 0, 0], ["La", "2g", 0, 0, 0.3301], ["Ga", "2h", 0.5, 0.5, 0.1655], ["Al", "1d", 0.5, 0.5, 0.5]], "relaxed_in": "r²SCAN", "starting_structure": "a calculated one from the Alexandria database"}, "values": {"plasma_frequency_eV": 3.47, "rms_fermi_velocity_1e5_m_per_s": 5.88, "resistivity_times_mean_free_path_1e-16_ohm_m2": 28.8, "lowest_plasma_frequency_eV": 3.08, "highest_plasma_frequency_eV": 3.65, "resistivity_times_mean_free_path_along_best_axis_1e-16_ohm_m2": 26.3, "resistivity_times_mean_free_path_along_worst_axis_1e-16_ohm_m2": 35.7}, "ground_state": {"method": "r²SCAN", "program": "dft", "energy_above_hull_meV_per_atom": 75, "magnetic_order": "none"}, "notes_on_the_results": {"notes": ["The plasma frequency is 3.65 eV in the ab plane and 3.08 along c, with a root mean square of 3.47. On their own k-mesh, these sums have 0.36 states per eV and atom at the Fermi level.", "The resistivity times λ is 26.3 × 10⁻¹⁶ Ω m² in the ab plane and 35.7 along c, with a harmonic mean of 28.8."]}, "run_times": {"this_property": ["r²SCAN single point with band energies, 2 runs (6 atoms, 288 k-points): 12 s (bands at 126 k-points) and 13 s (bands at 56 k-points) on 4 vCPUs (AMD EPYC).", "r²SCAN single point with band energies (6 atoms, 288 k-points, bands at 320 k-points): 9 s on 16 vCPUs (AMD EPYC).", "BoltzTraP2, band interpolation and Boltzmann transport, 2 runs (6 atoms, 7 bands): 9 s (126 irreducible k-points) and 11 s (56 irreducible k-points) on 4 vCPUs (AMD EPYC).", "Together these used 5.4 vCPU-minutes."]}}